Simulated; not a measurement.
{"compound": "In(C9H15O2)3", "formula": "C27H45InO6", "g_per_mol": 580.5, "ligands_with_charges_guessed_from_their_bond_lengths": {"C9H15O2": "CCCCC(C(C)=O)=C(C)[O-], bound by 2 O in the start"}, "crystal": "This packing is hypothetical. The start is the measured structure of Co(C9H15O2)3 (at 293 K, Cortijo et al., 2017, doi:10.1021/acs.inorgchem.6b03094; COD 4345632), with its Co replaced by In. A real crystal of the compound, if there is one, may pack or join in another way, which would probably make it less volatile. As it's used here, it's in P-1 and is made of molecules, with 2 C27H45InO6 in a primitive cell.", "method": "Plane-wave PAW DFT in VASP 6.6.1, at 520 eV, without spin–orbit coupling. rev-vdW-DF2 relaxed the crystal, with its cell and in its starting symmetry unless a mode at Γ proved clearly unstable, and the free molecule. r²SCAN-D4, r²SCAN+rVV10 and, in all but the dearest crystals, PBE0-D4 are single points on those structures. The compound is taken to stay this crystal and to evaporate whole: melting, other crystal forms, the loss of a ligand and decomposition weren't calculated, so a value doesn't show that it can be sublimed. Each molecule is in a cube that keeps it over 9 Å from its images, with a dipole correction. The crystal's k-mesh is 2×2×1 for its energies, in a primitive cell of 7.9×11.8×15.7 Å, and repeats over at least 10.5 Å for its relaxation. PBE0's exact exchange is cut off at 7 Å in both phases. No larger or smaller molecule was tried in the vapour. Its vibrations weren't calculated, so it has no vapour pressure, and the crystal's stability is untested.", "known_errors": ["In a check against measurements, rev-vdW-DF2 met our marks for enthalpies and temperatures, but missed our mark for changes between like compounds. They're mostly halides, carbonyls, cyclopentadienyls and β-diketonates, with no amide or alkoxide. Some vibrations, single points and gases' shapes were redone after its first scores.", "On 69 measured crystals the enthalpy's mean error was 13% in rev-vdW-DF2, 13% in r²SCAN-D4, 19% in r²SCAN+rVV10 and 11% in PBE0-D4, with biases of +8%, +3%, +17% and +3%. Part of that is the measurements', as two of one compound differ by 13% on average, in the 39 that have several. In rev-vdW-DF2 the change between 92 like pairs was off by 14 kJ/mol (81% of its mean size), with the right sign in 40 of the 53 changes of 10 kJ/mol or more.", "On 29, the kelvins at which a measured pressure is reached were off by 8%, 12%, 8% and 12%, in that order of methods, and the pressures by a mean 1.0, 1.6, 1.0 and 1.7 powers of ten. For the 16 metal-organics, hypothetical packings included, log10 of the calculated pressure over the measured one averaged +1.2, +1.9, +0.1 and +2.4, and 9 M(acac)3's entropies of sublimation were 12 to 20% too high, which r²SCAN+rVV10's high enthalpies offset.", "Hypothetical packings were off by 24% in 25 enthalpies and 15% in 6 temperatures, in rev-vdW-DF2. The worst temperature, ZrBr4's, was off by -44%.", "A second DFT program, our DFT code, repeated 44 early crystals' static energies on the same structures. It differed by a mean 1.5% in r²SCAN+rVV10, but was always lower in rev-vdW-DF2: by 4 to 7% for compounds with carbon, and by up to 18% for halides.", "In small crystals, 680 eV (six tested) or finer grids (five) moved the static energies by 0.6% at most. Another 3 Å on the least vacuum and the mesh's least repeat (eleven) moved them by up to 0.3%, or 2% in SbI3. A larger cell for the vibrations moved six crystals' entropies by up to 1.6%, and their lowest optical modes by up to 7%, but in 39 whose first cell had forces of over 0.04 eV/Å it moved the entropy by up to 6%, and in 17 of those a low mode by 10 to 58%. ", "For a random 30 early molecules of over 35 atoms, a longer search of the gas's shapes, from another seed, gained at most 0.6 kJ/mol (0.3% of the static energy). "], "spin": {"net_unpaired_electrons": "0", "about": "No other spin of the crystal's own molecule was calculated."}, "sublimation": [{"change": "In(C9H15O2)3, crystal → In(C9H15O2)3, gas", "static_energy_kJ_per_mol": {"rev-vdW-DF2": 195.4, "r²SCAN-D4": 174.1, "r²SCAN+rVV10": 200.2, "PBE0-D4": 165.3, "range": "34.9 kJ/mol, 19% of their mean size"}, "enthalpy_at_298_K_kJ_per_mol_guessed_as_2RT_less": {"rev-vdW-DF2": 190.4, "r²SCAN-D4": 169.2, "r²SCAN+rVV10": 195.3, "PBE0-D4": 160.3, "range": "35.0 kJ/mol, 20% of their mean size"}}], "parts_of_the_first_static_energy_kJ_per_mol": {"parting_the_rigid_molecules_in_rev-vdW-DF2": 219.1, "their_relaxing_in_the_gas_in_rev-vdW-DF2": -23.8, "the_D4_term_of_r²SCAN-D4": 109.1, "the_D4_term_of_PBE0-D4": 175.7}, "in_rev-vdW-DF2": {"mean_bonds_Å": {"relaxed_crystal": {"In–O": 2.149}, "gas": {"In–O": 2.153}}, "crystal": {"density_g_per_cm3": 1.385, "short_contacts_between_molecules_Å": {"H···H": 2.13, "O···H": 2.44, "C···H": 2.83, "In···C": 4.38}, "space_group": "P-1", "hall_symbol": "-P 1", "cell_Å_and_degrees": [7.937, 11.768, 15.699, 81.394, 77.375, 78.264], "fractional_sites": "In 0.3456 0.0195 0.2533; O 0.3501 0.0664 0.1156; O 0.0704 0.0899 0.2674; O 0.3891 0.1830 0.2820; O 0.3165 0.9756 0.3936; O 0.3421 0.8406 0.2414; O 0.6256 0.9642 0.2277; C 0.2238 0.1190 0.0763; C 0.9869 0.1517 0.2091; C 0.3413 0.2268 0.3560; C 0.2769 0.0465 0.4531; C 0.4664 0.7525 0.2492; C 0.7117 0.8597 0.2411; C 0.0510 0.1658 0.1172; C 0.2757 0.1688 0.4388; C 0.6410 0.7554 0.2557; C 0.2762 0.1312 0.9775; C 0.8027 0.2080 0.2470; C 0.3694 0.3517 0.3483; C 0.2364 0.9864 0.5453; C 0.4113 0.6365 0.2502; C 0.9042 0.8581 0.2366; C 0.5581 0.3203 0.0069; C 0.7253 0.3803 0.4880; C 0.1545 0.4394 0.1413; C 0.9275 0.2337 0.0583; C 0.2069 0.2387 0.5172; C 0.7608 0.6400 0.2745; C 0.7034 0.2274 0.9646; C 0.9253 0.3491 0.4648; C 0.0181 0.4841 0.2193; C 0.8185 0.1586 0.0283; C 0.0048 0.2721 0.5388; C 0.8824 0.5886 0.1938; H 0.3000 0.2207 0.9530; H 0.1736 0.1157 0.9460; H 0.3976 0.0695 0.9574; H 0.7863 0.2000 0.3188; H 0.7059 0.1639 0.2304; H 0.7729 0.3008 0.2218; H 0.4259 0.3778 0.2796; H 0.4592 0.3601 0.3907; H 0.2456 0.4117 0.3681; H 0.0987 0.0134 0.5775; H 0.3197 0.0050 0.5876; H 0.2597 0.8919 0.5416; H 0.3878 0.5934 0.3180; H 0.5107 0.5761 0.2102; H 0.2880 0.6525 0.2259; H 0.9581 0.9028 0.1725; H 0.9849 0.7716 0.2455; H 0.9187 0.9110 0.2860; H 0.4763 0.2802 0.0650; H 0.6108 0.3888 0.0284; H 0.4717 0.3648 0.9611; H 0.6650 0.3013 0.5080; H 0.6711 0.4305 0.4319; H 0.6828 0.4347 0.5429; H 0.0918 0.4160 0.0918; H 0.2447 0.3611 0.1622; H 0.2333 0.5066 0.1087; H 0.8381 0.3047 0.0923; H 0.0026 0.2782 0.9997; H 0.2527 0.1893 0.5758; H 0.2628 0.3193 0.5061; H 0.8426 0.6510 0.3201; H 0.6820 0.5746 0.3109; H 0.7876 0.2684 0.9074; H 0.6452 0.1660 0.9382; H 0.9647 0.3037 0.4048; H 0.9802 0.4308 0.4486; H 0.9506 0.4128 0.2558; H 0.0851 0.5100 0.2663; H 0.7358 0.1178 0.0861; H 0.9084 0.0857 0.9962; H 0.9661 0.3179 0.5988; H 0.9452 0.1924 0.5557; H 0.9509 0.6568 0.1529; H 0.8045 0.5632 0.1514"}, "gas": {"In(C9H15O2)3": {"search": "The learned potential OrbMol-v2 relaxed 120 shaken starts, with any groups turned, and no other isomer tried. DFT relaxed the shape that it has in the crystal's start, and the potential's lowest. The second ended lower, by 9.2 kJ/mol.", "ligand_atoms_at_bonding_distance": "In has 6 O", "dipole_D": 2.33, "structure_Å": "In 0.878 0.316 -0.304; O -0.380 0.869 1.371; O -0.989 0.539 -1.377; O 0.583 -1.754 0.234; O 1.716 -0.554 -2.071; O 1.482 2.305 -0.841; O 2.587 0.463 0.979; C -1.627 0.573 1.510; C -2.174 0.361 -0.908; C 0.397 -2.735 -0.579; C 1.335 -1.658 -2.615; C 1.950 3.159 0.003; C 2.908 1.537 1.618; C -2.530 0.255 0.464; C 0.630 -2.714 -1.978; C 2.544 2.858 1.257; C -2.105 0.647 2.947; C -3.249 0.327 -1.976; C -0.067 -4.004 0.109; C 1.774 -1.801 -4.058; C 1.873 4.593 -0.478; C 3.790 1.277 2.821; C -3.704 -4.014 1.465; C -3.666 -3.223 -3.381; C -0.305 3.809 4.602; C -3.960 -0.143 0.795; C 0.175 -3.886 -2.831; C 2.813 4.006 2.213; C -3.434 -2.521 1.656; C -2.369 -3.514 -2.627; C 1.001 3.378 3.935; C -4.231 -1.657 0.679; C -1.163 -3.636 -3.558; C 1.552 4.444 2.987; H -2.928 1.370 3.067; H -1.262 0.954 3.577; H -2.475 -0.329 3.294; H -3.928 1.188 -1.864; H -3.866 -0.580 -1.923; H -2.765 0.379 -2.959; H -1.083 -4.285 -0.205; H -0.067 -3.826 1.192; H 0.594 -4.854 -0.120; H 2.454 -2.659 -4.182; H 2.293 -0.883 -4.356; H 0.919 -1.967 -4.730; H 2.861 5.077 -0.464; H 1.208 5.195 0.161; H 1.479 4.595 -1.501; H 4.681 1.923 2.834; H 4.099 0.225 2.799; H 3.237 1.461 3.756; H -4.766 -4.251 1.639; H -3.462 -4.329 0.436; H -3.105 -4.628 2.154; H -3.591 -2.281 -3.947; H -4.525 -3.137 -2.696; H -3.894 -4.025 -4.101; H -0.174 4.741 5.176; H -0.681 3.041 5.295; H -1.088 3.991 3.847; H -4.221 0.177 1.815; H -4.665 0.392 0.137; H 0.943 -4.133 -3.582; H 0.071 -4.793 -2.216; H 3.589 3.731 2.942; H 3.216 4.877 1.670; H -2.356 -2.316 1.528; H -3.688 -2.234 2.693; H -2.178 -2.715 -1.888; H -2.483 -4.453 -2.053; H 1.756 3.154 4.711; H 0.833 2.444 3.370; H -4.003 -1.996 -0.349; H -5.312 -1.839 0.828; H -1.342 -4.458 -4.276; H -1.088 -2.710 -4.158; H 0.757 4.716 2.269; H 1.779 5.363 3.560"}}}, "run_times": ["r²SCAN single point on a molecule, to choose its spin, in VASP (79 atoms): 89 s on 32 vCPUs (AMD EPYC).", "rev-vdW-DF2 relaxation of a crystal and its cell in VASP (158 atoms): 2,402 s on 16 vCPUs (AMD EPYC).", "single points on a crystal, up to r²SCAN+rVV10, in VASP (158 atoms): 811 s on 16 vCPUs (AMD EPYC).", "single points on a crystal, up to PBE0, in VASP (158 atoms): 3,410 s on 16 vCPUs (AMD EPYC).", "rev-vdW-DF2 single point on a molecule in its crystal's shape, in VASP (79 atoms): 224 s on 32 vCPUs (Intel Xeon).", "a search of a molecule's shapes, with the learned potential OrbMol-v2 (79 atoms): 768 s on 8 vCPUs (Intel Xeon).", "rev-vdW-DF2 relaxation of a molecule in VASP, 2 runs (79 atoms): 1,048 to 1,731 s each on 32 vCPUs (AMD EPYC).", "single points on a molecule, up to r²SCAN+rVV10, in VASP (79 atoms): 688 s on 32 vCPUs (AMD EPYC).", "single points on a molecule, up to PBE0, in VASP (79 atoms): 1,456 s on 32 vCPUs (AMD EPYC)."]}